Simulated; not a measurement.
{"formula": "Sm2Fe2O3Se2", "space_group": "I4/mmm", "property": "electric field gradients and quadrupole couplings", "method": {"name": "r²SCAN", "program": "our DFT code", "known_error": "In our tests on 74 crystals, none a known magnet or with a U, 83 quadrupole couplings lay typically 10% from the measured ones, but small ones can be far off, and in four salts with nearly degenerate d orbitals Fe's Mössbauer splittings were mostly 1.6 to 3 times too large."}, "notes": ["The gradients are for atoms at rest. Vzz is the tensor's principal value of largest size. A coupling is the size of eQVzz/h, for the isotope's tabulated quadrupole moment Q (Stone, IAEA, INDC(NDS)-0833, 2021). A site's number counts its element's sites in the structure's order.", "Any hyperfine field from the 4f moments of Sm is left out.", "The remaining notes are on the crystal's structure and ground state.", "Sm is calculated as trivalent, with its 4f electrons held in the core, so their moment and levels are left out. Its PAW file is pslibrary's, regenerated with an added f projector that was set by agreement with VASP.", "Sm's empty 4f level may really lie below the conduction band, and narrow the gap.", "r²SCAN can choose the wrong magnetic order, or give one to a crystal that really has none.", "r²SCAN puts the magnetic metals Cr, Fe and Co too low in energy beside many of their compounds, so this crystal's energy above the hull may be too high."], "caution": "The crystal's structure or ground state is in some doubt; see the notes after the results.", "structure": {"cell": {"a": 3.985, "c": 18.636}, "sites": [["Sm", "4e", 0, 0, 0.1881], ["Fe", "4c", 0, 0.5, 0], ["O", "2a", 0, 0, 0], ["O", "4d", 0, 0.5, 0.25], ["Se", "4e", 0, 0, 0.4014]], "relaxed_in": "r²SCAN", "starting_structure": "a calculated one from the Materials Project"}, "values": {"sites": {"Sm": {"Vzz_1e21_V_per_m2": null}, "Fe": {"Vzz_1e21_V_per_m2": 7.46, "asymmetry": 0.46}, "O1": {"Vzz_1e21_V_per_m2": -5.06, "asymmetry": 0.13, "Vzz_axis": "along c", "isotope": "17O", "quadrupole_coupling_size_MHz": 3.13, "highest_NQR_line_MHz": 0.937}, "O2": {"Vzz_1e21_V_per_m2": 0.53, "asymmetry": 0.0, "Vzz_axis": "along c", "isotope": "17O", "quadrupole_coupling_size_MHz": 0.328, "highest_NQR_line_MHz": 0.098}, "Se": {"Vzz_1e21_V_per_m2": -2.78, "asymmetry": 0.0}}}, "ground_state": {"method": "r²SCAN", "program": "our DFT code", "energy_above_hull_meV_per_atom": 57, "magnetic_order_without_4f_moments": "antiferromagnetic"}, "notes_on_the_results": {"notes": ["In 10²¹ V/m², Vzz comes out as +13.5 (asymmetry 0.00) at Sm. That isn't given as a value, since the 4f electrons are frozen as a round shell, which leaves out their own gradient.", "By Löwdin's projections, O1's p orbital along the axis of Vzz holds 1.80 electrons, and the two across it 1.69 each on average; O2's p orbital along the axis of Vzz holds 1.66 electrons, and the two across it 1.65 each on average. These counts move charge from anions to cations, so they compare only between sites with like neighbours, and to about 0.03 electron. In our tests an imbalance of under 0.2 electron followed the gradient poorly.", "The gradients are those of the magnetic state, whose order, uneven filling of the orbitals or slight distortion can give a site a gradient or an asymmetry that the structure's symmetry forbids. Where it makes a site's atoms differ, the largest is given. Vzz runs from −2.78 to −0.39 at Se. An NQR line leaves out the hyperfine field of that order, which would split it.", "The remaining notes are on the crystal's structure and ground state.", "Without a U, the gap in r²SCAN of a compound with moments on an open d shell can be several times too narrow."]}, "run_times": {"this_property": ["Our DFT code, r²SCAN single point with electric field gradients (36 atoms, 75 k-points, spin-polarised): 37 s on 16 vCPUs (AMD EPYC).", "Our DFT code, r²SCAN single point (36 atoms, 75 k-points, spin-polarised): 61 s on 16 vCPUs (AMD EPYC).", "Together these used 26 vCPU-minutes."]}}